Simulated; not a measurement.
{"formula": "V2O5", "space_group": "Cmcm", "property": "infrared spectrum", "method": {"name": "r²SCAN+rVV10, from the harmonic vibrations at Γ and the Born charges, with the response to a field in r²SCAN", "program": "dft", "known_error": "In our tests of r²SCAN on 200 measured infrared and Raman lines of 41 crystals, half of the frequencies were within 1.6% and nine in ten within 7%, soft ones worst, but no intensity was compared with a measurement."}, "notes": ["By symmetry, the optical modes are 7Ag + 4B1g + 3B2g + 7B3g, seen in Raman spectra alone; 6B1u + 6B2u + 3B3u, seen in infrared spectra alone; and 3Au, seen in neither.", "Only a few kinds of bond are examined in naming a mode's motion, so it may also stretch others.", "The lines are at their harmonic, transverse frequencies. Stability away from Γ wasn't calculated. Intensities are areas, averaged over directions and for a mole of the formula as it's written. A relative one has the largest as 100, and is null where symmetry forbids the line. Brackets give the direction of the field that is absorbed. Only the main shares of the kinetic energy are given.", "The remaining notes are on the crystal's structure and ground state.", "In our tests on thirteen oxides of pentavalent V, the gap in r²SCAN was from 13% narrower than the measured one to 30% wider, and more often wider."], "caution": "The crystal's structure or ground state is in some doubt; see the notes after the results.", "structure": {"cell": {"a": 3.529, "b": 9.737, "c": 11.371}, "sites": [["V", "8f", 0, 0.2031, 0.1047], ["O", "4c", 0, 0.2706, 0.25], ["O", "8f", 0, 0.0433, 0.1197], ["O", "8f", 0, 0.2506, 0.5682]], "relaxed_in": "r²SCAN+rVV10", "starting_structure": "a calculated one from the Alexandria database"}, "values": {"infrared_active_lines": 15, "strongest_line_cm-1": 522, "its_intensity_km_per_mol": 3879, "total_intensity_km_per_mol": 9690, "highest_polar_longitudinal_frequency_cm-1": 1123, "lines": [{"frequency_cm-1": 41, "symmetry": "B1u (∥ c)", "relative_intensity": 0, "raman_active": false, "kinetic_energy": "V 51%, O 49%"}, {"frequency_cm-1": 67, "symmetry": "Au", "relative_intensity": null, "raman_active": false, "kinetic_energy": "V 61%, O 39%"}, {"frequency_cm-1": 83, "symmetry": "Ag", "relative_intensity": null, "raman_active": true, "kinetic_energy": "O 52%, V 48%"}, {"frequency_cm-1": 114, "symmetry": "B3g", "relative_intensity": null, "raman_active": true, "kinetic_energy": "O 50%, V 50%"}, {"frequency_cm-1": 131, "symmetry": "B2u (∥ b)", "relative_intensity": 0, "raman_active": false, "kinetic_energy": "O 82%, V 18%"}, {"frequency_cm-1": 138, "symmetry": "B2g", "relative_intensity": null, "raman_active": true, "kinetic_energy": "V 52%, O 48%"}, {"frequency_cm-1": 142, "symmetry": "B1g", "relative_intensity": null, "raman_active": true, "kinetic_energy": "V 52%, O 48%"}, {"frequency_cm-1": 194, "symmetry": "Ag", "relative_intensity": null, "raman_active": true, "kinetic_energy": "O 87%"}, {"frequency_cm-1": 198, "symmetry": "B3g", "relative_intensity": null, "raman_active": true, "kinetic_energy": "O 62%, V 38%"}, {"frequency_cm-1": 221, "symmetry": "B3u (∥ a)", "relative_intensity": 6, "raman_active": false, "kinetic_energy": "O 100%"}, {"frequency_cm-1": 242, "symmetry": "B1g", "relative_intensity": null, "raman_active": true, "kinetic_energy": "O 99%"}, {"frequency_cm-1": 245, "symmetry": "B1u (∥ c)", "relative_intensity": 3, "raman_active": false, "kinetic_energy": "O 89%"}, {"frequency_cm-1": 263, "symmetry": "Au", "relative_intensity": null, "raman_active": false, "kinetic_energy": "O 82%, V 18%"}, {"frequency_cm-1": 277, "symmetry": "B3u (∥ a)", "relative_intensity": 9, "raman_active": false, "kinetic_energy": "O 74%, V 26%"}, {"frequency_cm-1": 278, "symmetry": "B1g", "relative_intensity": null, "raman_active": true, "kinetic_energy": "O 57%, V 43%"}, {"frequency_cm-1": 281, "symmetry": "B2g", "relative_intensity": null, "raman_active": true, "kinetic_energy": "O 55%, V 45%"}, {"frequency_cm-1": 286, "symmetry": "B2u (∥ b)", "relative_intensity": 0, "raman_active": false, "kinetic_energy": "O 73%, V 27%"}, {"frequency_cm-1": 299, "symmetry": "Ag", "relative_intensity": null, "raman_active": true, "kinetic_energy": "O 87%"}, {"frequency_cm-1": 300, "symmetry": "B3g", "relative_intensity": null, "raman_active": true, "kinetic_energy": "O 83%, V 17%"}, {"frequency_cm-1": 364, "symmetry": "B3g", "relative_intensity": null, "raman_active": true, "kinetic_energy": "V 52%, O 48%"}, {"frequency_cm-1": 370, "symmetry": "B1u (∥ c)", "relative_intensity": 24, "raman_active": false, "kinetic_energy": "O 71%, V 29%"}, {"frequency_cm-1": 370, "symmetry": "B2u (∥ b)", "relative_intensity": 0, "raman_active": false, "kinetic_energy": "O 94%"}, {"frequency_cm-1": 422, "symmetry": "Ag", "relative_intensity": null, "raman_active": true, "kinetic_energy": "O 62%, V 38%"}, {"frequency_cm-1": 443, "symmetry": "B1u (∥ c)", "relative_intensity": 53, "raman_active": false, "kinetic_energy": "O 78%, V 22%"}, {"frequency_cm-1": 516, "symmetry": "Ag", "relative_intensity": null, "raman_active": true, "kinetic_energy": "O 77%, V 23%"}, {"frequency_cm-1": 517, "symmetry": "Au", "relative_intensity": null, "raman_active": false, "kinetic_energy": "O 80%, V 20%", "motion": "stretches V–O"}, {"frequency_cm-1": 521, "symmetry": "B3g", "relative_intensity": null, "raman_active": true, "kinetic_energy": "O 99%"}, {"frequency_cm-1": 522, "symmetry": "B3u (∥ a)", "relative_intensity": 100, "raman_active": false, "kinetic_energy": "O 82%, V 18%", "motion": "stretches V–O"}, {"frequency_cm-1": 526, "symmetry": "B2u (∥ b)", "relative_intensity": 2, "raman_active": false, "kinetic_energy": "O 77%, V 23%"}, {"frequency_cm-1": 562, "symmetry": "Ag", "relative_intensity": null, "raman_active": true, "kinetic_energy": "O 60%, V 40%"}, {"frequency_cm-1": 648, "symmetry": "B2u (∥ b)", "relative_intensity": 0, "raman_active": false, "kinetic_energy": "O 54%, V 46%"}, {"frequency_cm-1": 731, "symmetry": "B2g", "relative_intensity": null, "raman_active": true, "kinetic_energy": "O 96%", "motion": "stretches V–O"}, {"frequency_cm-1": 731, "symmetry": "B1g", "relative_intensity": null, "raman_active": true, "kinetic_energy": "O 96%", "motion": "stretches V–O"}, {"frequency_cm-1": 775, "symmetry": "B1u (∥ c)", "relative_intensity": 38, "raman_active": false, "kinetic_energy": "O 93%", "motion": "stretches V–O"}, {"frequency_cm-1": 924, "symmetry": "B3g", "relative_intensity": null, "raman_active": true, "kinetic_energy": "O 82%, V 18%", "motion": "stretches V–O"}, {"frequency_cm-1": 1067, "symmetry": "B1u (∥ c)", "relative_intensity": 0, "raman_active": false, "kinetic_energy": "O 76%, V 24%", "motion": "stretches V–O"}, {"frequency_cm-1": 1079, "symmetry": "B2u (∥ b)", "relative_intensity": 14, "raman_active": false, "kinetic_energy": "O 75%, V 25%", "motion": "stretches V–O"}, {"frequency_cm-1": 1088, "symmetry": "B3g", "relative_intensity": null, "raman_active": true, "kinetic_energy": "O 76%, V 24%", "motion": "stretches V–O"}, {"frequency_cm-1": 1097, "symmetry": "Ag", "relative_intensity": null, "raman_active": true, "kinetic_energy": "O 75%, V 25%", "motion": "stretches V–O"}]}, "ground_state": {"method": "r²SCAN+rVV10", "program": "dft", "energy_above_hull_meV_per_atom": 58, "magnetic_order": "none"}, "notes_on_the_results": {"notes": ["The Born charges, as means over directions and each element's atoms, are 4.85 for V and −1.94 for O. A line's dipole needn't follow from the mean Born charges, since their principal values run from 2.51 to 6.06 for V and from −6.16 to −0.42 for O.", "The remaining notes are on the crystal's structure and ground state.", "The crystal lies 58 meV per atom above another structure of this formula, one from our own calculations in space group P4/n.", "Another structure of this formula, a measured one (COD 2020756) in space group Pmmn, lies 44 meV per atom below the crystal."]}, "run_times": {"this_property": ["r²SCAN+rVV10 finite-difference Γ-point phonons with their ground state (14 atoms, 80 k-points): 56 s on 16 vCPUs (AMD EPYC).", "r²SCAN DFPT permittivity and Born charges with their ground state (14 atoms, 80 k-points, further k-points of its own for the field's response): 14 s on 16 vCPUs (AMD EPYC).", "Together these used 19 vCPU-minutes."]}}